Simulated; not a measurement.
{"formula": "Cu2O(SO4)", "space_group": "C2/m", "property": "relaxed structure and ground state", "method": {"name": "optB88-vdW", "program": "VASP 6.6.1", "in_general": "The crystal is relaxed with density functional theory in VASP, a plane-wave PAW code, using optB88-vdW, a nonlocal van der Waals functional, with spin. DFT starts from a learned potential's guess (PET-MAD or PET-OMat) where that lies near the starting structure, and from the starting structure too where the guess goes far. A few collinear magnetic orders are tried wherever a moment survives, and the relaxation keeps the starting symmetry unless such an order lowers it. All this is at 0 K, for perfectly ordered crystals, without zero-point energy, spin–orbit coupling or a Hubbard U. VASP gives the energies, forces and stresses, and our own optimiser moves the atoms and the cell, with the stress corrected for the finite cutoff."}, "caution": "Some of these results are doubtful; see the notes after them.", "values": {"volume_Å3_per_atom": 12.14, "density_g_per_cm3": 4.09, "formation_energy_eV_per_atom": -1.022, "band_gap_eV": 0.31, "least_direct_gap_eV": 0.39, "magnetic_order": "antiferromagnetic", "net_spin_moment_μB_per_formula_unit": 0.0, "largest_atomic_spin_moment_μB": 0.5}, "structure": {"cell": {"a": 9.376, "b": 6.373, "c": 7.681, "beta": 122.16}, "sites": [["Cu", "4e", 0.25, 0.25, 0], ["Cu", "4i", 0.0772, 0, 0.2226], ["S", "4i", 0.4071, 0, 0.6836], ["O", "4i", 0.1485, 0, 0.0178], ["O", "4i", 0.3046, 0, 0.4554], ["O", "4i", 0.3062, 0, 0.7782], ["O", "8j", 0.0197, 0.3067, 0.747]], "relaxed_in": "optB88-vdW", "starting_structure": "a measured one from the Crystallography Open Database", "before_relaxation": {"space_group": "C2/m", "cell": {"a": 9.37, "b": 6.319, "c": 7.639, "beta": 122.34}, "sites": [["Cu", "4e", 0.25, 0.25, 0], ["Cu", "4i", 0.0721, 0, 0.2182], ["S", "4i", 0.3976, 0, 0.6843], ["O", "4i", 0.1514, 0, 0.0217], ["O", "4i", 0.2947, 0, 0.4593], ["O", "4i", 0.2962, 0, 0.7768], ["O", "8j", 0.0084, 0.3094, 0.7502]]}}, "measured": ["Measured at an unlisted temperature: a = 9.370 Å, b = 6.319 Å, c = 7.639 Å and β = 122.34° (Effenberger, Monatshefte für Chemie - Chemical Monthly, 1985; COD 9009694). The relaxed volume is 1.7% larger. In the measured cell, the relaxed fractional coordinates put every atom within 0.13 Å of its measured place."], "notes_on_the_results": {"notes": ["Relaxed Cu₂O(SO₄): space group C2/m, 16 atoms in the primitive cell, 12.14 Å³ per atom, 4.09 g/cm³", "Neighbours: Cu1 has 6 O (2 at 1.90, 2 at 2.03 and 2 at 2.58 Å) [CuO₆ octahedron, uneven bonds, angles 79 to 101°]. Cu2 has 5 O at 1.92 to 2.22 Å [distorted CuO₅ trigonal bipyramid]. S has 4 O (1 at 1.47, 1 at 1.48 and 2 at 1.52 Å). O1 has 4 Cu (2 at 1.90, 1 at 1.93 and 1 at 2.01 Å). O2 has 1 S at 1.48 Å and 1 Cu at 1.92 Å (S–O–Cu 143°). O3 has 1 S at 1.47 Å and 2 Cu at 2.58 Å. O4 has 1 S at 1.52 Å and 2 Cu at 2.03 and 2.22 Å. The shortest Cu–Cu distance is 2.92 Å.", "Formation energy: −1.022 eV per atom, from fcc Cu (space group Fm-3m), orthorhombic S₈ (space group Fddd) and O₂ molecules.", "Magnetism: antiferromagnetic, with no net moment. Spins are parallel out to 2.92 Å, and opposed in half of the Cu1–Cu2 pairs at 3.05 Å and in all of the Cu1–Cu1 pairs at 3.19 Å. The spins form (010) layers 1.6 Å apart, two up and two down. The moments within atomic spheres, whose radii are about 0.4 of each atom's shortest bond and so grow with it, are Cu1 ±0.43, Cu2 ±0.50, O1 ±0.23, O4 ±0.03 μB.", "This is the lowest state found from 15 collinear starts. On the structure relaxed from parallel spins, rougher runs with fewer k-points give the states these energies in meV per Cu, by the share of pairs that are opposed: none of Cu2–Cu2 at 2.92 Å, half of Cu1–Cu2 at 3.05 Å, none of Cu1–Cu1 at 4.71 Å and none of Cu2–Cu2 at 4.91 Å, −10.5; this order (none of Cu2–Cu2 at 2.92 Å, half of Cu1–Cu2 at 3.05 Å, none of Cu1–Cu1 at 4.71 Å and all of Cu2–Cu2 at 4.91 Å), −10.3; all of Cu2–Cu2 at 2.92 Å, half of Cu1–Cu2 at 3.05 Å, all of Cu1–Cu1 at 4.71 Å and none of Cu2–Cu2 at 4.91 Å, −3.3; none of Cu2–Cu2 at 2.92 Å, all of Cu1–Cu2 at 3.05 Å, none of Cu1–Cu1 at 4.71 Å and none of Cu2–Cu2 at 4.91 Å, 0. With each relaxed and with the full k-points, this state lies 14.0 meV per Cu below the state that parallel spins led to. The order that is lowest in the list has no final run to set against this one, so the pattern of the opposed spins is in doubt. Some spins of a parallel start turned over by themselves, so there is no relaxed parallel state to compare with. The list leaves out further states, from −2.6 up. In the list, the state at 0 is a metal.", "This order shifts atoms by up to 0.03 Å, which is averaged out in the structure above. Before that averaging, Cu1 has 6 O (4 at 1.90 to 2.04 and 2 at 2.57 to 2.60 Å).", "Band gap (optB88-vdW): 0.31 eV, indirect. The least direct gap is 0.39 eV. That is in the zone of the magnetic cell, which is twice as large as the crystal's primitive cell and folds its bands."], "on_the_method": {"caveats": ["The order that is lowest in the list has no final run to set against this one, so the pattern of the opposed spins is in doubt."]}}, "run_times": {"this_calculation": ["VASP, optB88-vdW single point, 21 runs: from 47 s (16 atoms, 64 k-points, light settings) to 12 min (32 atoms, 120 k-points, spin-polarised) on 32 vCPUs, summing to 92 min.", "The learned potential PET-OMat, finite-difference Hessian to precondition DFT's relaxation, 3 runs: from 8 s (16 atoms) to 14 s (32 atoms) on 4 vCPUs, summing to 34 s.", "VASP, optB88-vdW relaxation, 3 runs (spin-polarised, 4 steps): from 9.8 min to 12 min (both of those: 16 atoms, 120 k-points) on 32 vCPUs (AMD EPYC), summing to 33 min.", "VASP, optB88-vdW single point with band energies (32 atoms, 120 k-points, bands at 207 k-points, spin-polarised): 35 min on 32 vCPUs (AMD EPYC).", "Together these used 86 vCPU-hours."]}}